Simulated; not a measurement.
{"formula": "La2AuC2", "space_group": "C2/c", "property": "Bader charges", "method": {"name": "r²SCAN, with Bader's analysis of the density", "program": "our DFT code", "known_error": "In our tests on over 100 crystals, our DFT code's and VASP's mean charges of an element differed by 0.01 e in the median, and by about 0.3 e at most, in perchlorates, where our DFT code's match a calculation with all the electrons."}, "notes": ["A Bader charge is not an oxidation state: in a salt it's usually smaller, and in an alloy it also counts how the atoms share the space.", "Our own script averages the atoms' charges, and gives any maximum of the density on a bond between two like atoms of a non-metal or metalloid to those atoms.", "Electrons between the atoms, as in an electride, count as an atom's unless the density has a maximum there.", "The values leave out spin–orbit coupling."], "values": {"mean_charges_e": {"La": 1.67, "Au": -1.19, "C": -1.07}, "mean_basin_volumes_Å3": {"La": 22.1, "Au": 35.0, "C": 15.0}}, "structure": {"cell": {"a": 14.647, "b": 4.279, "c": 7.149, "beta": 102.77}, "sites": [["La", "8f", 0.1446, 0.1763, 0.1355], ["Au", "4e", 0, 0.6635, 0.25], ["C", "8f", 0.227, 0.3687, 0.5271]], "relaxed_in": "r²SCAN", "starting_structure": "a calculated one from the Alexandria database"}, "ground_state": {"method": "r²SCAN", "program": "our DFT code", "energy_above_hull_meV_per_atom": 29, "magnetic_order": "none"}, "run_times": {"this_property": ["Our DFT code, r²SCAN single point with Bader charges (10 atoms, 432 k-points): 15 s on 16 vCPUs (AMD EPYC)."]}}